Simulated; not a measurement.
{"formula": "InGa3O6", "space_group": "Cm", "property": "point defect", "of": {"defect": "Mg on In's site"}, "method": {"name": "r²SCAN supercell at one k-point, searched from several starting structures in PBEsol, corrected for its size, and set against HSE06's band edges", "program": "VASP 6.6.1, with our DFT code for the band edges and the permittivity, and pydefect 0.10.1 for the correction", "known_error": "Twenty-four acceptors' levels were 0.26 eV from measured ones on average, and mostly too deep; formation energies were 0.5 eV off for Schottky and Frenkel pairs, nearly all in halides, and a like calculation of neutral oxygen vacancies was 0.8 eV off."}, "notes": ["Charges from +3 to −1 were calculated, in a supercell of 90 atoms whose images lie 9.5 Å apart. There, at one mean-value k-point, away from Γ, VASP relaxed 15 defect structures with PBEsol, and then, with r²SCAN, the best at each charge that the defect held. A relaxation stops, often at its first step in the second functional, once it is predicted to gain under 4 meV more in the first or 8 meV in the second, and that gain is counted. One that runs out of steps may have up to 50 meV left. The size correction (after Kumagai and Oba) uses a static permittivity of 10.1 to 19.0 by axis.", "Only the nearest neighbours are listed, so longer bonds may be left out.", "The remaining notes are on the crystal's structure and ground state.", "The gap of an oxide of Zn, Cd, In or tetravalent Sn in r²SCAN is often half the real one."], "caution": "Some of these results are doubtful; see the notes after them.", "structure": {"cell": {"a": 11.506, "b": 3.174, "c": 6.763, "beta": 109.02}, "sites": [["In", "2a", 0, 0, 0], ["Ga", "2a", 0.2506, 0, 0.656], ["Ga", "2a", 0.4943, 0, 0.5226], ["Ga", "2a", 0.7876, 0, 0.2452], ["O", "2a", 0.3602, 0, 0.9164], ["O", "2a", 0.3065, 0, 0.4133], ["O", "2a", 0.6669, 0, 0.5822], ["O", "2a", 0.6329, 0, 0.074], ["O", "2a", 0.9572, 0, 0.291], ["O", "2a", 0.9924, 0, 0.6826]], "relaxed_in": "r²SCAN", "starting_structure": "a calculated one from the Alexandria database"}, "values": {"stable_charges": null, "transition_levels": null, "formation_energy_with_fermi_level_at_valence_band_top_eV": null, "formation_energy_with_fermi_level_in_mid_gap_eV": null}, "ground_state": {"method": "r²SCAN", "program": "our DFT code", "energy_above_hull_meV_per_atom": 96, "magnetic_order": "none"}, "notes_on_the_results": {"notes": ["The perfect crystal gains by a distortion that a defect or a carrier set off in another calculation, so it is probably unstable at 0 K, and these numbers are for the undistorted form.", "The band edges are HSE06's, by our DFT code, 3.3 eV apart. Aligned by the mean electrostatic potential, HSE06's valence-band top lies 0.72 eV below r²SCAN's, and its conduction-band bottom 0.29 eV above r²SCAN's, whose gap is 2.33 eV with the supercell's settings. Unless it is said below, a deep level stays put while those edges move, so its depth changes by that edge's shift.", "The defect's levels aren't settled, since at a charge of +3 the whole cell rearranged. Started from the same rearrangement, the perfect supercell gains nothing that matters in PBEsol, so the rearrangement is the defect's own, and reaches too far for this cell.", "The study goes on without counting those runs of the defect, so none of the numbers below is settled. That leaves no calculated state at a charge of +3, though one there may be stable. It may lie far lower, so any formation energy below may be far too high, and any charge beyond those that were calculated is a guess. As the Fermi level rises through the gap, the defect's charge goes from 0 to −1. (0/−1) lies 1.30 eV above the valence-band top and 2.04 eV below the conduction-band bottom: its hole traps itself on a single O (one with 2 Ga and 1 Mg neighbours). That comes from the closed shell's own orbital, counted from the band edge, which avoids the self-interaction that spreads such a carrier. This level moves with that edge, so HSE06's shift is no part of its depth. A missing state could only deepen the acceptor level.", "At a charge of −1, it has 6 O at 2.03 to 2.28 Å, where In had 6 O at 2.12 to 2.20 Å. At a charge of 0 the defect has the trapped hole. 83% of its orbital is on one O. The O's 2 bonds to Ga, of 1.91 Å, lengthen by 0.15 Å, and its bond to Mg, of 2.03 Å, lengthens by 0.09 Å.", "Formation energy, not settled: 1.36 eV with the Fermi level in mid-gap (1.73 eV at the valence-band top and −0.31 eV at the conduction-band bottom), under the conditions of growth that favour the defect most, with chemical potentials, counted from the elements at 0 K, of −5.21 eV for Mg and −2.99 eV for In, in equilibrium with O₂ gas at 1000 K and 1 bar, solid Ga₂O₃ from the Materials Project, solid InGaO₃ from the Materials Project and solid MgGa₂O₄ from OQMD. Where the energy is below zero, the defect would form until it had moved the Fermi level. These energies put the crystal 96 meV per atom above its competing phases of other formulas, so it is taken as level with them, which narrows the chemical potentials' range or fixes them.", "At a charge of 0 the defect can capture an electron from the conduction-band bottom, which frees 2.04 eV. Its luminescence isn't settled, since its levels aren't, so these numbers are only for information. The atoms then move, by 2.9 amu^½ Å in mass-weighted distance, and give 1.13 eV to phonons, so the emission peaks at 0.91 eV. Of that relaxation, 0.36 eV is the correction for the cell's size, mostly for the ions' polarisation beyond it. The motion and its forces are only those within the cell. By the forces that set off that motion, the phonons' mean energy is 52 meV, and so the Huang–Rhys factor is 22. That makes the band 0.57 eV wide at half its height in the cold, and 0.65 eV at 300 K. The two states' parabolas cross 0.18 eV up, which is the classical barrier to capture without light. Any error in HSE06's gap passes into these energies.", "At a charge of +3 at least one starting structure didn't settle, or rearranged the whole cell, and is left out. At a charge of +2, r²SCAN's own state would be stable. It is left out, since this method can't put a further hole's energy on the same footing as the trapped first one's, so the defect may well turn positive.", "These further numbers aren't settled. A state at a charge of +3 isn't counted, since the whole cell rearranged. If it is counted, then by r²SCAN's own states, at +3, +2, +1, 0 and −1, without the trapped one, (+3/−1) lies 0.72 eV above the valence-band top.", "The remaining notes are on the crystal's structure and ground state.", "The crystal's relaxation moved far from the starting structure."]}, "run_times": {"this_property": ["Our DFT code, r²SCAN single point (10 atoms, 96 k-points): 8 s on 4 vCPUs (AMD EPYC).", "Our DFT code, HSE06 single point with band energies (10 atoms, 96 k-points, bands at 3 k-points): 15 min on 16 vCPUs (AMD EPYC).", "Our DFT code, r²SCAN single point with band energies (10 atoms, 225 k-points, bands at 4 k-points): 11 s on 4 vCPUs (AMD EPYC).", "Our DFT code, r²SCAN DFPT Γ-point phonons, permittivity and Born charges with their ground state (10 atoms, 135 k-points, further k-points of its own for the field's response): 41 s on 16 vCPUs (AMD EPYC).", "pydefect, finite-size charge corrections, 24 runs: 2 to 8 s each on 4 vCPUs, summing to 75 s.", "Its runs, timed or not, include those on the perfect crystal, and any on an element, but not those behind its hull of competing phases."]}}